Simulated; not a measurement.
{"formula": "Fe5Al", "space_group": "Cmmm", "property": "orbital make-up of the electronic states", "method": {"name": "r²SCAN, with Löwdin's projections of the states", "program": "our DFT code", "known_error": "In our tests on 61 crystals, our DFT code and VASP agreed within 0.05 eV on a centre and 1 point on a share nine times in ten, but another choice of orbitals often changes a share by 10 to 60% of itself, and typically moves a centre by 0.1 eV, or by 0.3 for an early metal's d and 0.7 for a metal's p."}, "notes": ["Our DFT code projects the states on free atoms' orbitals, made orthogonal by Löwdin's method, and our own script averages over energy, so counts and shares are approximate.", "A shell's centre is the mean energy of the middle 80% of its filled states, over all its element's atoms, and its marks are the means around their 10% and 90% points. Its count includes its share of the bonds, so a formally empty shell has one too.", "Energies are from the Fermi level, and states are counted down to −12 eV, or −17 for Al 3p. A shell may have gaps between its marks, so its centre is a mean and needn't be a level. Weight in a distant band can pull a mark far out, and the centre too.", "Densities of states are of both spins, and are converged to about 5%, except beside narrow peaks and in dips. Those at the Fermi level are averaged over about 0.1 eV, so beside a steep edge they take in its tail.", "The rest of the states lies in shells that aren't named, such as most elements' outer s, or in no orbital, as between the atoms. Most metals' empty p shells aren't projected on, so their neighbours' counts and shares take in part of that weight.", "The remaining notes are on the crystal's structure and ground state.", "r²SCAN puts the magnetic metals Cr, Fe and Co too low in energy beside many of their compounds, so one that has been made can seem unstable, most of all where that element is among its competing phases.", "r²SCAN can give a metal moments that are too large, or that the real one lacks, and can choose the wrong order."], "structure": {"cell": {"a": 3.038, "b": 11.874, "c": 4.013}, "sites": [["Fe", "2a", 0, 0, 0], ["Fe", "4i", 0, 0.3355, 0], ["Fe", "4j", 0, 0.1701, 0.5], ["Al", "2c", 0.5, 0, 0.5]], "relaxed_in": "r²SCAN", "starting_structure": "a calculated one from the Alexandria database"}, "values": {"filled_shells": {"Fe 3d": {"electrons_per_atom": 6.8, "centre_eV": -2.55, "lower_mark_eV": -4.6, "upper_mark_eV": -0.9}, "Al 3p": {"electrons_per_atom": 2.7, "centre_eV": -3.88, "lower_mark_eV": -7.0, "upper_mark_eV": -1.1}}, "states_at_the_fermi_level_per_eV_per_atom": 0.67, "mean_states_per_eV_per_atom_in_ranges_from_the_fermi_level": {"−1.5 to 0 eV": 1.04, "−0.3 to 0 eV": 0.53, "0 to 0.3 eV": 0.68, "0 to 1.5 eV": 0.56}, "shares_at_the_fermi_level_percent": {"Fe 3d": 81, "Al 3p": 5, "the rest": 14}, "states_at_the_fermi_level_per_eV_per_atom_of_its_element": {"Fe 3d": 0.65, "Al 3p": 0.2}}, "ground_state": {"method": "r²SCAN", "program": "our DFT code", "energy_above_hull_meV_per_atom": 40, "magnetic_order": "ferromagnetic"}, "notes_on_the_results": {"notes": ["Within 1.5 eV of the Fermi level the density of states, per eV and atom and averaged over about 0.1 eV, is highest (1.54) at −1.35 eV. Within 1.5 eV of the Fermi level it is lowest (0.42) at +0.60 eV.", "The remaining notes are on the crystal's structure and ground state.", "The crystal lies 40 meV per atom above another structure of this formula, one built by analogy with a form of Fe₄GaAl, in space group C2/m."]}, "run_times": {"this_property": ["Our DFT code, r²SCAN single point with density of states (6 atoms, 1,296 k-points, 7,744-point k-mesh for the density of states, spin-polarised): 59 s on 16 vCPUs (AMD EPYC)."]}}